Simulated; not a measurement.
{"formula": "Ba5Nb2O9(O2)", "space_group": "C2/c", "property": "band gap", "method": {"name": "HSE06, without phonons or spin–orbit coupling, but for the values that name the coupling", "program": "dft"}, "values": {"band_gap_eV": 4.23, "gap_type": "direct", "valence_top_at": "Γ", "conduction_bottom_at": "Γ", "least_direct_gap_eV": 4.23, "band_gap_with_spin_orbit_eV": 4.22}, "structure": {"cell": {"a": 6.077, "b": 10.46, "c": 18.371, "beta": 91.43}, "sites": [["Ba", "4e", 0, 0.163, 0.25], ["Ba", "8f", 0.0027, 0.4992, 0.3608], ["Ba", "8f", 0.0112, 0.1641, 0.4774], ["Nb", "8f", 0.0063, 0.1672, 0.6699], ["O", "4e", 0, 0.6853, 0.25], ["O", "8f", 0.027, 0.0064, 0.6235], ["O", "8f", 0.1056, 0.4635, 0.5009], ["O", "8f", 0.208, 0.2436, 0.8928], ["O", "8f", 0.2201, 0.0964, 0.7572], ["O", "8f", 0.2413, 0.2563, 0.3722]], "relaxed_in": "r²SCAN", "starting_structure": "a calculated one from the Alexandria database"}, "ground_state": {"method": "r²SCAN", "program": "dft", "energy_above_hull_meV_per_atom": 0, "band_gap_eV": 3.16, "magnetic_order": "none"}, "notes_on_the_results": {"notes": ["The gap with spin–orbit coupling is HSE06's, less the 0.01 eV that the coupling takes from the gap in r²SCAN on this structure."], "on_the_method": {"known_error": "In our tests on 35 oxides of early transition metals to which it gave over 4 eV, HSE06's gap was always wider than the measured one, mostly an edge of absorption, by 1.0 eV on average."}}, "run_times": {"this_property": ["HSE06 single point with band energies (36 atoms, 9 k-points, bands at 5 k-points): 38 s on 16 vCPUs (AMD EPYC).", "r²SCAN+SOC single point with band energies (36 atoms, 24 k-points, with a search for the band edges over many further k-points): 44 s on 16 vCPUs (AMD EPYC).", "Together these used 22 vCPU-minutes.", "Of these, the runs added for a study of the band edges with spin–orbit coupling (methods run: r²SCAN+SOC) used 12 vCPU-minutes.", "A calculation may also rest on runs that weren't added for it."]}}